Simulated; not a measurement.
{"formula": "V4CN", "space_group": "P2_1/c", "property": "relaxed structure and formation energy", "method": {"name": "r²SCAN", "program": "dft", "known_error": "On alloys and other crystals with few anions or none in our tests, it missed measured formation enthalpies by 0.05 eV per atom and volumes by 1.5% on average. Its competing phases and elements may have used one too. Put on one zero, their energies agreed within 0.13 meV per atom in nine of ten, but about one magnetic run in fifty ended in another state."}, "notes": ["A learned potential took the relaxation's first steps, and DFT finished it. No distortion of lower symmetry was looked for, except any that an order of spins or orbitals brings, so the crystal may be unstable against one.", "The hull is built from a list of measured and predicted phases of these elements, in the same method. Most of those were relaxed by a learned potential and then loosely by DFT, which in a few left the potential's cell as it was.", "In our tests the cohesive energies of 22 transition metals missed by 0.4 eV per atom on average, and a compound carries its elements' errors in proportion.", "The states at the Fermi level are averaged over about 0.1 eV.", "A label such as V1 counts that element's sites, in the structure's order.", "The formation energy is relative to bcc V, graphite and N₂ molecules."], "caution": "Some of these results are doubtful; see the notes after them.", "structure": {"cell": {"a": 5.655, "b": 4.463, "c": 5.746, "beta": 119.48}, "sites": [["V", "4e", 0.1769, 0.2412, 0.3484], ["V", "4e", 0.3299, 0.7402, 0.1547], ["C", "2a", 0, 0, 0], ["N", "2b", 0.5, 0, 0]], "relaxed_in": "r²SCAN", "before_relaxation": {"source": "a guess, made by putting other elements into another crystal's structure, and relaxing or resizing it with learned potentials", "space_group": "P2_1/c", "cell": {"a": 5.694, "b": 4.479, "c": 5.737, "beta": 119.76}, "sites": [["V", "4e", 0.1763, 0.2417, 0.3484], ["V", "4e", 0.3294, 0.7405, 0.1544], ["C", "2a", 0, 0, 0], ["N", "2b", 0.5, 0, 0]]}}, "values": {"formation_energy_eV_per_atom": -0.842, "energy_above_hull_meV_per_atom": 0, "cohesive_energy_eV_per_atom": 6.02, "band_gap_eV": 0.0, "states_at_fermi_level_per_eV_per_atom": 0.53, "unenhanced_sommerfeld_coefficient_mJ_per_K2_per_mol_of_atoms": 1.25, "density_g_per_cm3": 6.05, "volume_Å3_per_atom": 10.52, "magnetic_order": "none", "dimensions_of_bonding": 3, "is_polar": false, "nearest_neighbours_Å": {"V–N": 1.97, "V–C": 1.99}, "neighbours": {"V1": "1 N at 1.97 Å, 2 C at 1.99 and 2.05 Å and 12 V at 2.64 to 2.90 Å", "V2": "2 N at 1.98 and 2.03 Å, 1 C at 2.00 Å and 12 V at 2.64 to 2.90 Å", "C": "6 V (2 at 1.99, 2 at 2.00 and 2 at 2.05 Å) [CV₆ octahedron]", "N": "6 V (2 at 1.97, 2 at 1.98 and 2 at 2.03 Å) [NV₆ octahedron]"}, "lowest_mixture_of_other_formulas": [{"formula": "V2N", "space_group": "P-31m", "share_of_atoms": 0.5, "formation_energy_eV_per_atom": -1.094, "structure_is_from": "the Materials Project"}, {"formula": "V2C", "space_group": "Pnma", "share_of_atoms": 0.5, "formation_energy_eV_per_atom": -0.572, "structure_is_by_analogy": true}], "energy_above_that_mixture_meV_per_atom": -9}, "notes_on_the_results": {"notes": ["Through its 2 C and 1 N, V1 shares an edge with 1 V, and corners with 13 V (V–N/C–V 88 to 180°). Through its 1 C and 2 N, V2 shares an edge with 1 V, and corners with 13 V (V–N/C–V 88 to 180°).", "The V₂C in the mixture lies 9 meV per atom below a measured form, which is in space group Pbcn (COD 1533881).", "Learned potentials relaxed some other structures of this formula and put them higher, and DFT didn't calculate them, so one may still be lower. The nearest is in space group C2/m, and is estimated to lie about 30 meV per atom higher.", "The relaxed crystal is itself among the listed phases, one built by analogy with a form of Ti₄CN.", "No lower state came from starting with parallel or opposed spins."]}, "run_times": {"relaxation_and_ground_state": ["The learned potential PET-OMat, first guess at the structure, which DFT may not use (12 atoms): 13 s on 4 vCPUs (AMD EPYC).", "r²SCAN single point, 2 runs (12 atoms): 15 s (240 k-points, light settings) and 18 s (80 k-points, spin-polarised) on 4 vCPUs (AMD EPYC).", "r²SCAN single point, 9 runs (12 atoms): from 9 s to 16 s (both of those: 240 k-points, spin-polarised, light settings) on 16 vCPUs (AMD EPYC), summing to 1.7 min.", "r²SCAN relaxation, 2 runs (12 atoms): 14 s (300 k-points, 6 steps) and 21 s (756 k-points, 4 steps) on 16 vCPUs (AMD EPYC).", "r²SCAN single point with band energies (12 atoms, 392 k-points, bands at 486 k-points): 18 s on 16 vCPUs (AMD EPYC).", "Together these used 45 vCPU-minutes."]}}